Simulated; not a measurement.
{"formula": "Hg3ZrTe2Br6", "space_group": "C2/m", "property": "Bader charges", "method": {"name": "r²SCAN+rVV10, with Bader's analysis of the density", "program": "our DFT code", "known_error": "In our tests on over 100 crystals, our DFT code's and VASP's mean charges of an element differed by 0.01 e in the median, and by about 0.3 e at most, in perchlorates, where our DFT code's match a calculation with all the electrons."}, "notes": ["A Bader charge is not an oxidation state: in a salt it's usually smaller, and in an alloy it also counts how the atoms share the space.", "Our own script averages the atoms' charges, and gives any maximum of the density on a bond between two like atoms of a non-metal or metalloid to those atoms.", "The values leave out spin–orbit coupling.", "The remaining notes are on the crystal's structure and ground state.", "The gap of a halide in r²SCAN+rVV10 is typically 25 to 35% too narrow, by our tests."], "values": {"mean_charges_e": {"Hg": 0.34, "Zr": 2.26, "Te": 0.16, "Br": -0.6}, "mean_basin_volumes_Å3": {"Hg": 28.4, "Zr": 12.7, "Te": 35.5, "Br": 36.1}}, "structure": {"cell": {"a": 16.645, "b": 7.826, "c": 6.74, "beta": 117.19}, "sites": [["Hg", "2a", 0, 0, 0], ["Hg", "4e", 0.25, 0.25, 0], ["Zr", "2d", 0, 0.5, 0.5], ["Te", "4i", 0.1836, 0, 0.1627], ["Br", "4i", 0.4073, 0, 0.0608], ["Br", "8j", 0.1035, 0.2576, 0.4716]], "relaxed_in": "r²SCAN+rVV10", "starting_structure": "a calculated one from the Alexandria database"}, "ground_state": {"method": "r²SCAN+rVV10", "program": "our DFT code", "energy_above_hull_meV_per_atom": 34, "magnetic_order": "none"}, "run_times": {"this_property": ["Our DFT code, r²SCAN+rVV10 single point with Bader charges (12 atoms, 120 k-points): 22 s on 16 vCPUs (Intel Xeon)."]}}